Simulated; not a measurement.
{"formula": "Ir4Ge5", "space_group": "P2_1/m", "property": "relaxed structure and formation energy", "method": {"name": "r²SCAN", "program": "our DFT code", "known_error": "On alloys and other crystals with few anions or none in our tests, it missed measured formation enthalpies by 0.05 eV per atom and volumes by 1.5% on average. Its competing phases and elements may have used any of our builds. Put on one zero, their energies agreed within 0.13 meV per atom in nine of ten, but about one magnetic run in fifty ended in another state."}, "notes": ["A learned potential took the relaxation's first steps, and DFT finished it. No distortion of lower symmetry was looked for, except any that an order of spins or orbitals brings, so the crystal may be unstable against one.", "The values with spin–orbit coupling rest on a further run, with no atom moved. All the others leave it out. In our tests on six compounds, our DFT code and VASP differed by 0.01 eV per atom on average in the coupling's effect on the formation energy.", "The hull is built from a list of measured and predicted phases of these elements, in the same method. Most of those were relaxed by a learned potential and then loosely by DFT, which in a few left the potential's cell as it was.", "In our tests the cohesive energies of 22 transition metals missed by 0.4 eV per atom on average, and a compound carries its elements' errors in proportion.", "The states at the Fermi level are averaged over about 0.1 eV.", "A label such as Ir1 counts that element's sites, in the structure's order.", "The formation energy is relative to fcc Ir and diamond Ge."], "structure": {"cell": {"a": 6.077, "b": 3.755, "c": 12.753, "beta": 100.44}, "sites": [["Ir", "2e", 0.1066, 0.25, 0.2743], ["Ir", "2e", 0.214, 0.25, 0.05], ["Ir", "2e", 0.2852, 0.25, 0.7298], ["Ir", "2e", 0.2989, 0.25, 0.5017], ["Ge", "2e", 0.0204, 0.25, 0.8592], ["Ge", "2e", 0.4723, 0.25, 0.2271], ["Ge", "2e", 0.4966, 0.25, 0.9221], ["Ge", "2e", 0.6504, 0.25, 0.6307], ["Ge", "2e", 0.8849, 0.25, 0.4199]], "relaxed_in": "r²SCAN", "before_relaxation": {"source": "a guess, made by putting other elements into another crystal's structure, and relaxing or resizing it with learned potentials", "space_group": "P2_1/m", "cell": {"a": 6.033, "b": 3.788, "c": 12.766, "beta": 100.36}, "sites": [["Ir", "2e", 0.1058, 0.25, 0.2743], ["Ir", "2e", 0.2151, 0.25, 0.0505], ["Ir", "2e", 0.2826, 0.25, 0.7302], ["Ir", "2e", 0.3012, 0.25, 0.5022], ["Ge", "2e", 0.0202, 0.25, 0.86], ["Ge", "2e", 0.4771, 0.25, 0.2287], ["Ge", "2e", 0.5032, 0.25, 0.9221], ["Ge", "2e", 0.6559, 0.25, 0.6316], ["Ge", "2e", 0.8834, 0.25, 0.4207]]}}, "values": {"formation_energy_eV_per_atom": -0.302, "energy_above_hull_meV_per_atom": 53, "cohesive_energy_eV_per_atom": 5.62, "band_gap_eV": 0.0, "states_at_fermi_level_per_eV_per_atom": 0.16, "unenhanced_sommerfeld_coefficient_mJ_per_K2_per_mol_of_atoms": 0.38, "density_g_per_cm3": 13.14, "volume_Å3_per_atom": 15.9, "magnetic_order": "none", "formation_energy_with_spin_orbit_eV_per_atom": -0.279, "band_gap_with_spin_orbit_eV": 0.0, "states_at_fermi_level_with_spin_orbit_per_eV_per_atom": 0.17, "dimensions_of_bonding": 3, "is_polar": false, "nearest_neighbours_Å": {"Ir–Ge": 2.39}, "neighbours": {"Ir1 and Ir4": "6 Ge at 2.41 to 2.58 Å and 4 Ir at 2.92 to 3.09 Å", "Ir2": "7 Ge at 2.50 to 2.74 Å and 1 Ir at 3.05 Å", "Ir3": "7 Ge at 2.39 to 2.75 Å and 3 Ir (1 at 2.93 and 2 at 3.03 Å)", "Ge1": "6 Ir (2 at 2.50, 2 at 2.56 and 2 at 2.74 Å) and 1 Ge at 2.86 Å", "Ge2": "4 Ir (2 at 2.39, 1 at 2.41 and 1 at 2.51 Å) and 4 Ge (2 at 2.70 and 2 at 2.80 Å)", "Ge3": "4 Ir (3 at 2.55 and 1 at 2.57 Å) and 5 Ge (2 at 2.70, 2 at 2.73 and 1 at 2.86 Å)", "Ge4 and Ge5": "6 Ir at 2.45 to 2.75 Å and 2 Ge at 2.80 to 2.94 Å"}, "lowest_mixture_of_other_formulas": [{"formula": "IrGe", "space_group": "Pnma", "share_of_atoms": 0.722, "formation_energy_eV_per_atom": -0.335, "structure_is_from": "the Materials Project"}, {"formula": "Ir3Ge7", "space_group": "Im-3m", "share_of_atoms": 0.278, "formation_energy_eV_per_atom": -0.23, "structure_is_from": "the Materials Project"}], "energy_above_that_mixture_meV_per_atom": 4}, "notes_on_the_results": {"notes": ["The crystal lies 53 meV per atom above another structure of this formula, one from the Materials Project in space group P-4c2. That structure has a formation energy of −0.355 eV per atom and 16.2 Å³ per atom, and is listed with 36 atoms in its primitive cell. On its own mesh of k-points, that structure's gap is 0.2 eV in r²SCAN (a full calculation, which looks between those k-points, may find it up to 1 eV narrower, or closed). The Materials Project or the COD lists a sample in that space group.", "The relaxed crystal is itself among the listed phases, one built by analogy with a form of Ir₄Si₅.", "No lower state came from starting with parallel spins."]}, "run_times": {"relaxation_and_ground_state": ["The learned potential PET-MAD, first guess at the structure, which DFT may not use (18 atoms): 9 s on 4 vCPUs (Intel Xeon).", "Our DFT code, r²SCAN single point (18 atoms, 36 k-points, spin-polarised): 26 s on 4 vCPUs (AMD EPYC).", "Our DFT code, r²SCAN single point, 4 runs (18 atoms): from 9 s (120 k-points, light settings) to 21 s (336 k-points) on 16 vCPUs (AMD EPYC), summing to 61 s.", "Our DFT code, r²SCAN relaxation (18 atoms, 144 k-points, 6 steps): 23 s on 16 vCPUs (AMD EPYC).", "Our DFT code, r²SCAN single point with band energies (18 atoms, 168 k-points, bands at 255 k-points): 27 s on 16 vCPUs (AMD EPYC).", "Our DFT code, r²SCAN single point with density of states (18 atoms, 70 k-points, 560-point k-mesh for the density of states): 22 s on 16 vCPUs (AMD EPYC).", "Our DFT code, r²SCAN+SOC single point with density of states (18 atoms, 70 k-points, 560-point k-mesh for the density of states): 89 s on 16 vCPUs (AMD EPYC).", "Together these used 62 vCPU-minutes."]}}